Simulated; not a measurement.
{"formula": "Ba2InMoO6", "space_group": "I4/mmm", "property": "Bader charges", "method": {"name": "r²SCAN+U (U = 2.7 eV on Mo), with Bader's analysis of the density", "program": "our DFT code", "known_error": "In our tests on over 100 crystals, our DFT code's and VASP's mean charges of an element differed by 0.01 e in the median, and by about 0.3 e at most, in perchlorates, where our DFT code's match a calculation with all the electrons."}, "notes": ["Sites are numbered by element in the order of the structure's list, and are given only where an element's atoms differ by 0.05 e or more.", "A Bader charge is not an oxidation state: in a salt it's usually smaller, and in an alloy it also counts how the atoms share the space.", "Our own script averages the atoms' charges, and gives any maximum of the density on a bond between two like atoms of a non-metal or metalloid to those atoms.", "The remaining notes are on the crystal's structure and ground state.", "The gap in r²SCAN+U may be too narrow, but a U on Mo or W can also open a gap in a crystal that is really a metal.", "r²SCAN+U can choose the wrong magnetic order, or give one to a crystal that really has none.", "A U can give moments to a compound with one d electron that really has none, as it does the metal SrVO₃, and VO₂, whose ions really pair."], "structure": {"cell": {"a": 5.887, "c": 8.165}, "sites": [["Ba", "4d", 0, 0.5, 0.25], ["In", "2a", 0, 0, 0], ["Mo", "2b", 0, 0, 0.5], ["O", "4e", 0, 0, 0.2667], ["O", "8h", 0.2579, 0.2579, 0]], "relaxed_in": "r²SCAN+U (U = 2.7 eV on Mo)", "starting_structure": "a calculated one from the Alexandria database"}, "values": {"mean_charges_e": {"Ba": 1.59, "In": 1.99, "Mo": 2.64, "O": -1.3}, "charges_of_unlike_sites_e": {"O1": -1.27, "O2": -1.32}, "mean_basin_volumes_Å3": {"Ba": 21.9, "In": 11.0, "Mo": 9.2, "O": 12.9}}, "ground_state": {"method": "r²SCAN+U", "program": "our DFT code", "energy_above_hull_meV_per_atom": 0, "magnetic_order": "antiferromagnetic"}, "run_times": {"this_property": ["Our DFT code, r²SCAN+U single point with Bader charges (20 atoms, 192 k-points, spin-polarised): 36 s on 16 vCPUs (AMD EPYC)."]}}